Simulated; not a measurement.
{"formula": "Tl2TiF6", "space_group": "P-3m1", "property": "spin–orbit splittings at the band edges", "method": {"name": "r²SCAN with spin–orbit coupling", "program": "dft", "known_error": "In our tests on 11 semiconductors with no atom heavier than tellurium, r²SCAN's split-off energies were typically 5% under the measured ones (in Carrier and Wei, arXiv:cond-mat/0403409), while its gaps are usually too narrow, and its spin splittings have had only one test against measurement (Sakano et al., arXiv:1205.3005)."}, "notes": ["The bands, and so the gap, were made self-consistent with spin–orbit coupling, with no atom moved.", "The crystal has an inversion, which with time reversal keeps every level twofold, so no band's spins are split.", "The remaining notes are on the crystal's structure and ground state.", "The gap of a halide in r²SCAN is typically 25 to 35% too narrow, by our tests."], "structure": {"cell": {"a": 5.923, "c": 4.777}, "sites": [["Tl", "2d", "1/3", "2/3", 0.311], ["Ti", "1a", 0, 0, 0], ["F", "6i", 0.1515, 0.8485, 0.7797]], "relaxed_in": "r²SCAN", "starting_structure": "a calculated one from the Materials Project"}, "values": {"r²SCAN_gap_without_the_coupling_eV": 4.12, "r²SCAN_gap_with_the_coupling_eV": 4.11, "valence_top_at": "L", "conduction_bottom_at": "Γ", "valence_spin_splitting_meV": 0, "valence_spin_splitting_coefficient_α_eV_Å": 0, "conduction_spin_splitting_meV": 0, "conduction_spin_splitting_coefficient_α_eV_Å": 0}, "ground_state": {"method": "r²SCAN", "program": "dft", "energy_above_hull_meV_per_atom": 0, "magnetic_order": "none"}, "notes_on_the_results": {"notes": ["Without the coupling, the conduction edge at Γ has three levels within 45 meV. With it, the second pair of levels there lies 37 meV higher than the first, and the third 52 meV higher. The closest fit to one threefold level has a split-off energy of 19 meV. That doesn't count as a value, since unrelated levels can fit so small an energy by chance.", "Without the coupling, the valence edge isn't a threefold level that lies clear of the other bands, so it gets no split-off energy."]}, "run_times": {"this_property": ["r²SCAN+SOC single point with band energies (9 atoms, 80 k-points, with a search for the band edges over many further k-points): 7 s on 16 vCPUs (AMD EPYC)."]}}